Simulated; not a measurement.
{"formula": "ScZrIn6", "space_group": "P4/mmm", "property": "relaxed structure and formation energy", "method": {"name": "r²SCAN", "program": "dft", "known_error": "On alloys and other crystals with few anions or none in our tests, it missed measured formation enthalpies by 0.05 eV per atom and volumes by 1.5% on average. Its competing phases and elements may have used any of our builds. Put on one zero, their energies agreed within 0.13 meV per atom in nine of ten, but about one magnetic run in fifty ended in another state."}, "notes": ["A learned potential took the relaxation's first steps, and DFT finished it. No distortion of lower symmetry was looked for, except any that an order of spins or orbitals brings, so the crystal may be unstable against one.", "The hull is built from a list of measured and predicted phases of these elements, in the same method. Most of those were relaxed by a learned potential and then loosely by DFT, which in a few left the potential's cell as it was.", "In our tests the cohesive energies of 22 transition metals missed by 0.4 eV per atom on average, and a compound carries its elements' errors in proportion.", "The states at the Fermi level are averaged over about 0.1 eV.", "A label such as In1 counts that element's sites, in the structure's order.", "The formation energy is relative to hcp Sc (ferromagnetic in r²SCAN, unlike the real metal; the moments lower that metal by about 40 meV per Sc atom), ω-Zr (lower in r²SCAN than its usual form) and tetragonal In.", "Our list of phases has no other structure of this formula, so none was compared."], "structure": {"cell": {"a": 4.48, "c": 8.962}, "sites": [["Sc", "1a", 0, 0, 0], ["Zr", "1b", 0, 0, 0.5], ["In", "1c", 0.5, 0.5, 0], ["In", "1d", 0.5, 0.5, 0.5], ["In", "4i", 0, 0.5, 0.2489]], "relaxed_in": "r²SCAN", "before_relaxation": {"source": "a calculated one from the Alexandria database", "space_group": "P4/mmm", "cell": {"a": 4.498, "c": 9.089}, "sites": [["Sc", "1a", 0, 0, 0], ["Zr", "1b", 0, 0, 0.5], ["In", "1c", 0.5, 0.5, 0], ["In", "1d", 0.5, 0.5, 0.5], ["In", "4i", 0, 0.5, 0.2495]]}}, "values": {"formation_energy_eV_per_atom": -0.345, "energy_above_hull_meV_per_atom": 20, "cohesive_energy_eV_per_atom": 3.36, "band_gap_eV": 0.0, "states_at_fermi_level_per_eV_per_atom": 0.35, "unenhanced_sommerfeld_coefficient_mJ_per_K2_per_mol_of_atoms": 0.82, "density_g_per_cm3": 7.62, "volume_Å3_per_atom": 22.49, "magnetic_order": "none", "dimensions_of_bonding": 3, "is_polar": false, "nearest_neighbours_Å": {"In–In": 3.16, "Sc–In": 3.16, "Zr–In": 3.17}, "neighbours": {"Sc": "12 In (8 at 3.16 and 4 at 3.17 Å) [cuboctahedron]", "Zr": "12 In (4 at 3.17 and 8 at 3.18 Å) [cuboctahedron]", "In1": "8 In at 3.16 Å and 4 Sc at 3.17 Å [cuboctahedron]", "In2": "4 Zr at 3.17 Å and 8 In at 3.18 Å [cuboctahedron]", "In3": "2 Sc at 3.16 Å, 8 In (2 at 3.16, 4 at 3.17 and 2 at 3.18 Å) and 2 Zr at 3.18 Å [cuboctahedron]"}, "lowest_mixture_of_other_formulas": [{"formula": "ScIn3", "space_group": "Pm-3m", "share_of_atoms": 0.5, "formation_energy_eV_per_atom": -0.396, "structure_is_from": "the Materials Project"}, {"formula": "ZrIn3", "space_group": "I4/mmm", "share_of_atoms": 0.5, "formation_energy_eV_per_atom": -0.335, "structure_is_from": "the Materials Project"}], "energy_above_that_mixture_meV_per_atom": 20}, "notes_on_the_results": {"notes": ["The relaxed crystal is itself among the listed phases, one from Alexandria.", "No lower state came from starting with parallel or opposed spins."]}, "run_times": {"relaxation_and_ground_state": ["The learned potential PET-MAD, first guess at the structure, which DFT may not use (8 atoms): 10 s on 4 vCPUs (AMD EPYC).", "r²SCAN single point, 11 runs: from 6 s (8 atoms, 192 k-points, light settings) to 30 s (16 atoms, 98 k-points, spin-polarised, light settings) on 4 vCPUs (AMD EPYC), summing to 2.6 min.", "r²SCAN single point (16 atoms, 128 k-points, spin-polarised, light settings): 14 s on 16 vCPUs (AMD EPYC).", "r²SCAN relaxation (8 atoms, 216 k-points, 6 steps): 18 s on 4 vCPUs (AMD EPYC).", "r²SCAN relaxation (8 atoms, 486 k-points, 5 steps): 11 s on 16 vCPUs (AMD EPYC).", "r²SCAN single point with band energies (8 atoms, 216 k-points, bands at 126 k-points): 18 s on 4 vCPUs (AMD EPYC).", "Together these used 20 vCPU-minutes."]}}